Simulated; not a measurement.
{"formula": "Sr2LaGaO5", "space_group": "Fmmm", "property": "point defect", "of": {"defect": "La vacancy"}, "method": {"name": "r²SCAN supercell at one k-point, searched from several starting structures in PBEsol, corrected for its size, and set against HSE06's band edges", "program": "VASP 6.6.1, with our DFT code for the band edges and the permittivity, and pydefect 0.10.1 for the correction"}, "notes": ["Charges from +1 to −3 were calculated, in a supercell of 72 atoms whose images lie 9.7 Å apart. There, at one mean-value k-point, away from Γ, VASP relaxed 30 defect structures with PBEsol, and then, with r²SCAN, the best at each charge that the defect held. A relaxation stops, often at its first step in the second functional, once it is predicted to gain under 4 meV more in the first or 8 meV in the second, and that gain is counted. One that runs out of steps may have up to 50 meV left. The size correction (after Kumagai and Oba) uses a static permittivity of 36 to 53 by axis.", "The remaining notes are on the crystal's structure and ground state.", "The gap in r²SCAN is typically 20 to 30% too narrow, by our tests."], "caution": "Some of these results are doubtful; see the notes after them.", "structure": {"cell": {"a": 9.583, "b": 9.702, "c": 11.353}, "sites": [["Sr", "8f", 0.25, 0.25, 0.25], ["Sr", "8g", 0.1734, 0, 0], ["La", "8h", 0, 0.3208, 0], ["Ga", "8i", 0, 0, 0.2486], ["O", "8e", 0.25, 0.25, 0], ["O", "16m", 0, 0.1474, 0.1463], ["O", "16n", 0.1429, 0, 0.356]], "relaxed_in": "r²SCAN", "starting_structure": "a calculated one from the Materials Project"}, "values": {"host_band_gap_eV": 4.99, "stable_charges": null, "transition_levels": [{"charges": "+1/0", "above_valence_band_eV": 0.05, "below_conduction_band_eV": 4.94}, {"charges": "0/-1", "above_valence_band_eV": null, "below_conduction_band_eV": null}, {"charges": "-1/-3", "above_valence_band_eV": null, "below_conduction_band_eV": null}], "formation_energy_with_fermi_level_at_valence_band_top_eV": {"+1": 3.4, "0": 3.45, "-1": null, "-3": 6.26}, "formation_energy_with_fermi_level_in_mid_gap_eV": -1.23, "growth_for_these_energies": {"favours_the_defect": "most", "chemical_potentials_from_elements_at_0_K_eV": {"La": -7.61}, "in_equilibrium_with": ["O₂ gas at 1000 K and 1 bar", "solid SrO from the Materials Project", "solid SrLaGaO₄ from the Materials Project", "solid Sr₄Ga₂O₇ (structure by analogy)"]}, "opposite_growth": {"chemical_potentials_from_elements_at_0_K_eV": {"La": -3.49}, "in_equilibrium_with": ["solid SrO from the Materials Project", "solid SrLaGaO₄ from the Materials Project", "solid SrGa₄ from the Materials Project", "solid La₃GaO₆ from the Materials Project"], "adds_to_formation_energy_eV": 4.12}, "unpaired_electrons": {"+1": 0, "0": 1, "-1": 0, "-3": 0}}, "ground_state": {"method": "r²SCAN", "program": "our DFT code", "energy_above_hull_meV_per_atom": 4, "magnetic_order": "none"}, "notes_on_the_results": {"notes": ["Aligned by the mean electrostatic potential, HSE06's valence-band top lies 0.73 eV below r²SCAN's, and its conduction-band bottom 0.28 eV above r²SCAN's, whose gap is 3.98 eV with the supercell's settings. Unless it is said below, a deep level stays put while those edges move, so its depth changes by that edge's shift.", "At a charge of −3, its 8 nearest O (at first 2.36 to 2.75 Å away) move about 0.2 Å outwards. At a charge of 0, with one unpaired electron and 84% of the atoms' spin on two O, one O atom nearby moves 2.8 Å, and then has 1 Ga at 1.80 Å and 2 Sr at 2.52 to 2.54 Å, while one other O atom moves 2.5 Å, and two O have formed a bond of 1.35 Å. At a charge of +1, one O atom nearby moves 2.7 Å, and then has 1 O at 1.61 Å, while one other O atom moves 1.4 Å, and two O have formed a bond of 1.40 Å.", "At a charge of −1 it or the atoms near it can rearrange, but the best such structure that was found misses being stable by 0.32 eV where it comes nearest: one O atom nearby moves 1.4 Å, and then has 1 O at 1.52 Å.", "These energies put the crystal 4 meV per atom above its competing phases of other formulas, which is within the functional's error, so it is taken as level with them, which narrows the chemical potentials' range or fixes them.", "The following capture's numbers are only for information, and aren't settled, since the energy of one of its two charges isn't. At a charge of 0 the defect can capture an electron from the conduction-band bottom, which frees 3.73 eV. The atoms then rearrange, by 16.1 amu^½ Å in mass-weighted distance, and give 1.12 eV to phonons, so the emission peaks at 2.61 eV. Of that relaxation, 0.41 eV is the correction for the cell's size, mostly for the ions' polarisation beyond it. The motion and its forces are only those within the cell. An atom moves by 1.5 Å or more, so that distance is too long if a like site lies nearer. By the forces that set off that motion, the phonons' mean energy is 99 meV, and so the Huang–Rhys factor is 11. That makes the band 0.78 eV wide at half its height in the cold, and 0.80 eV at 300 K. The two states' parabolas cross 1.5 eV up, which is the classical barrier to capture without light. Any error in HSE06's gap passes into these energies. This capture is at the level (0/−1), 1.26 eV above the valence-band top and 3.73 eV below the conduction-band bottom. That isn't among the levels above, since the state at a charge of −1 misses being stable by 0.32 eV where it comes nearest. In that state, one O atom nearby moves 1.4 Å, and then has 1 O at 1.52 Å.", "At a charge of +1 and −1 at least one starting structure didn't settle, or rearranged the whole cell, and is left out. At a charge of −1 or above, the vacancy's holes can bond the anions around it in many ways. So further starting structures brought those anions together, or moved one towards the empty site. The most promising new structures, if any, were also relaxed in r²SCAN, and count where it finds them clearly lower. A still lower one isn't ruled out. Much of the conduction-band bottom lies on La, whose 4f levels r²SCAN misplaces, so the defect's levels are less sure than usual. Not every starting structure settled in the search for a distortion that traps a hole at a charge of −3, so a lower state at a charge of −2 may have been missed.", "These further numbers aren't settled. By r²SCAN's own states, at +1, 0, −1 and −3, (0/−3) lies 0.94 eV above the valence-band top. At a charge of −2 the search for a trapped hole found one that is bound by 1.19 eV, but without the hole that structure relaxes in PBEsol to 0.17 eV below the counted one at −3. The distortion that traps the hole costs 1.10 eV, so that its light would peak at 2.70 eV. With a calculated band mass of 1 free-electron masses, a hydrogen-like model would bind the hole at a charge of −2 by roughly 0.072 eV.", "The closed shell at a charge of −1 came out unstable beside a stable open one, from whose structure it wasn't started. So a lower form or spin of it may have been missed, and its energy and levels aren't settled. With the Fermi level at the conduction-band bottom, Ga on La's site and a distant vacancy of Ga together cost 1.3 eV less, so there this vacancy may turn into such a pair. A charge of −2 may be stable too, since there is only a bound on its energy.", "These numbers aren't settled, and are only for information. The charges that came out stable are +1, 0 and −3. With the Fermi level at the valence-band top, the formation energy came out at 4.71 eV at a charge of −1. Counted from the valence-band top, the runs put the level (0/−3) at 0.94 eV.", "O₂ is taken as no richer than at 1000 K and 1 bar, and all else is at 0 K. With the Fermi level less than 2.90 eV below the conduction-band bottom its energy is below zero, so it would form until it had pushed the Fermi level back.", "The level (+1/0) lies inside r²SCAN's own valence band, and would leave the gap if it moved with that edge to HSE06's. The level (+1/0) lies so near the valence-band top that the charge +1 may not be stable. By this method, the last hole at a charge of +1 is bound hardly more deeply, if at all, than one that traps itself in the perfect crystal, which gains 0.60 eV with its self-interaction avoided. So it may belong or pass to the host, and that charge may not be stable. Only the nearest neighbours are listed, so longer bonds may be left out. HSE06 often makes so wide a gap too narrow, by a few tenths of an eV or, in the widest, by over 2 eV, so levels may lie further from one edge or both than is given, and one just inside the true gap may be missed. The edges' error also passes into the formation energies of charged states, and of those with a shallow or localised carrier."], "on_the_method": {"known_error": "This sort of defect wasn't checked systematically, but donors' levels deeper than 0.1 eV were 0.4 eV from measured ones on average, and anion vacancies' 0.6 eV; formation energies were 0.5 eV off for Schottky and Frenkel pairs, nearly all in halides, and a like calculation of neutral oxygen vacancies was 0.8 eV off."}}, "run_times": {"this_property": ["Our DFT code, r²SCAN single point (18 atoms, 32 k-points): 14 s on 4 vCPUs (Intel Xeon).", "Our DFT code, HSE06 single point with band energies (18 atoms, 3×3×3 k-mesh, bands at 2 k-points): 72 s on 16 vCPUs (Intel Xeon).", "Our DFT code, r²SCAN single point with band energies (18 atoms, 75 k-points, bands at 4 k-points): 26 s on 4 vCPUs (Intel Xeon).", "Our DFT code, r²SCAN DFPT Γ-point phonons, permittivity and Born charges with their ground state (18 atoms, 32 k-points, further k-points of its own for the field's response): 35 s on 16 vCPUs (AMD EPYC).", "pydefect, finite-size charge corrections, 41 runs: 2 to 5 s each on 4 vCPUs, summing to 1.7 min.", "Its runs, timed or not, include those on the perfect crystal, and any on an element, but not those behind its hull of competing phases."]}}